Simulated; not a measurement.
{"formula": "CoTe2", "space_group": "P-3m1", "property": "phonon spectrum", "method": {"name": "harmonic phonons by finite displacements in r²SCAN+rVV10", "program": "The DFT code for the forces and phonopy 4.13 for the interpolation, with our own scripts for the force constants and sums", "known_error": "In our tests on crystals that r²SCAN makes metals without moments, the entropy at 298 K was typically 2% from the measured one and at worst 13% too low (13 crystals), the highest optical frequency at Γ, without any longitudinal shift, typically 4% and at worst 14% (14), and the zone's boundary wasn't tested."}, "notes": ["The force constants are from frozen waves at 8 distinct wavevectors, on a superlattice that is at least 11 Å across.", "The electrons are smeared by 0.15 eV, which weakens any anomaly that comes from the Fermi surface.", "The sums over the modes are given whether or not the crystal survives to each temperature, and leave out anharmonicity, thermal expansion and the electrons' part.", "The k-points can move a metal's low modes far: in our tests a denser mesh raised one by half in one metal, and made a large imaginary one real in another.", "An instability that the Fermi surface causes between the calculated wavevectors could be missed, as could a weak one to a uniform strain.", "The Debye temperature is that of a Debye spectrum with the same mean frequency, and can lie far from the usual one, which rests on the sound waves.", "The dispersion's lines are in the reciprocal axes of the conventional cell, and run from Γ up to the wave that doubles the primitive cell. A point with * is interpolated, which is least sure for the lowest branches, and can make a real mode imaginary.", "The values leave out spin–orbit coupling.", "The remaining notes are on the crystal's structure and ground state.", "A real form can lie above another if it is made at high pressure or temperature. DFT can also misrank two forms, as r²SCAN puts rutile above anatase, and hcp Co above bcc."], "caution": "Some of these results are doubtful; see the notes after them.", "values": {"has_imaginary_modes": false, "highest_frequency_cm-1": 247, "optical_frequencies_at_gamma_cm-1": [115, 115, 150, 217, 226, 226], "frequencies_at_zone_boundary_cm-1": {"A": [26, 26, 55, 116, 116, 134, 220, 220, 240], "L": [66, 75, 110, 119, 133, 153, 208, 229, 240], "M": [87, 87, 114, 116, 124, 149, 210, 219, 247]}, "dispersion_cm-1": {"(ζ, 0, 0)": {"ζ = 0": [0, 0, 0, 115, 115, 150, 217, 226, 226], "ζ = 1/8*": [22, 28, 50, 114, 118, 146, 212, 225, 225], "ζ = 1/4": [47, 53, 87, 115, 130, 140, 205, 223, 229], "ζ = 3/8*": [75, 75, 104, 117, 132, 145, 206, 220, 240], "ζ = 1/2": [87, 87, 114, 116, 124, 149, 210, 219, 247]}, "(ζ, ζ, 0)": {"ζ = 0": [0, 0, 0, 115, 115, 150, 217, 226, 226], "ζ = 1/6*": [44, 71, 92, 121, 128, 140, 203, 223, 230], "ζ = 1/4": [71, 99, 105, 122, 128, 146, 206, 223, 236], "ζ = 1/3*": [92, 92, 104, 129, 129, 148, 210, 229, 229], "ζ = 1/2": [87, 87, 114, 116, 124, 149, 210, 219, 247]}, "(0, 0, ζ)": {"ζ = 0": [0, 0, 0, 115, 115, 150, 217, 226, 226], "ζ = 1/8*": [10, 10, 20, 115, 115, 147, 220, 225, 225], "ζ = 1/4*": [18, 18, 38, 115, 115, 142, 223, 223, 229], "ζ = 3/8*": [24, 24, 50, 115, 115, 137, 221, 221, 236], "ζ = 1/2": [26, 26, 55, 116, 116, 134, 220, 220, 240]}}, "density_of_states": {"bin_width_cm-1": 20, "percent_of_modes": [0, 2, 6, 9, 10, 15, 14, 9, 0, 0, 11, 21, 1]}, "mean_frequency_cm-1": 143, "mean_frequency_by_element_cm-1": {"Co": 198, "Te": 115}, "debye_temperature_of_the_mean_frequency_K": 274, "widest_gap_cm-1": 50, "branch_groups": [{"branches": 6, "range_cm-1": [0, 153], "kinetic_energy_percent": {"Te": 92}}, {"branches": 3, "range_cm-1": [203, 247], "kinetic_energy_percent": {"Co": 83, "Te": 17}}], "zero_point_energy_meV_per_atom": 26.5, "vibrational_free_energy_meV_per_atom": {"50 K": 26, "100 K": 21, "200 K": -2, "298 K": -36, "600 K": -184, "1000 K": -439}, "vibrational_entropy_J_per_K_mol_atoms": {"50 K": 5.0, "100 K": 14.3, "200 K": 28.4, "298 K": 37.7, "600 K": 54.7, "1000 K": 67.4}, "isochoric_heat_capacity_J_per_K_mol_atoms": {"50 K": 9.1, "100 K": 17.5, "200 K": 22.6, "298 K": 23.8, "600 K": 24.7, "1000 K": 24.8}, "isochoric_specific_heat_at_298_K_J_per_g_K": 0.227, "mean_on_site_force_constant_N_per_m": {"Co": 147, "Te": 115}, "rms_displacement_along_one_axis_at_298_K_Å": {"Co": 0.095, "Te": 0.096}, "rms_displacement_along_one_axis_at_0_K_Å": {"Co": 0.043, "Te": 0.038}, "rms_displacement_by_axis_at_298_K_Å": {"Co": {"c": 0.101, "perpendicular to c": 0.091}, "Te": {"c": 0.102, "perpendicular to c": 0.092}}}, "measured": ["Measured on CoTe2 (orthorhombic marcasite, Pnnm): Debye temperature 273.1 K (single crystal, calorimetric, heat capacity).", "Measured on CoTe2 (Pnnm): Debye temperature 273 K (from heat capacity below 7 K, on a single crystal).", "Measured on CoTe2 (Pnnm): heat capacity 75.24 J/(mol K) (298.15 K, adiabatic-shield calorimetry).", "Measured on CoTe2 (Pnnm): heat capacity 25.08 J/(K·mol of atoms) (298.15 K, adiabatic-shield calorimetry).", "Measured on CoTe2 (Pnnm): standard entropy 114.5 J/(mol K) (298.15 K, adiabatic-shield calorimetry from 5 K).", "Measured on CoTe2 (Pnnm): standard entropy 114.5 J/(mol K), or 38.17 J/(K·mol of atoms) (298.15 K, adiabatic-shield calorimetry from 5 K)."], "structure": {"cell": {"a": 3.748, "c": 5.542}, "sites": [["Co", "1a", 0, 0, 0], ["Te", "2d", "1/3", "2/3", 0.2382]], "relaxed_in": "r²SCAN+rVV10", "starting_structure": "a calculated one from the Materials Project"}, "ground_state": {"method": "r²SCAN+rVV10", "program": "dft", "energy_above_hull_meV_per_atom": 21, "magnetic_order": "none"}, "notes_on_the_results": {"notes": ["The zone's boundary is listed only where a wave doubles the cell. The softest mode there has 82% of its kinetic energy on Te and 18% on Co, and moves the atoms mostly perpendicular to c.", "The displacements are rough, since they rest on long waves that slide layers, chains or molecules past one another.", "The remaining notes are on the crystal's structure and ground state.", "The crystal lies 21 meV per atom above another structure of this formula, a measured one (COD 1011357) in space group Pnnm."]}, "run_times": {"this_property": ["r²SCAN+rVV10 single point (3 atoms, 2,304 k-points): 18 s on 4 vCPUs (AMD EPYC).", "r²SCAN+rVV10 single point, 26 runs: from 12 s (3 atoms, 2,304 k-points) to 63 s (12 atoms, 576 k-points) on 16 vCPUs (AMD EPYC), summing to 16 min.", "phonopy, phonon spectrum and thermal properties from given force constants (3 atoms): 1 s on 4 vCPUs (AMD EPYC).", "phonopy, phonon density of states from given force constants (3 atoms): 2 s on 4 vCPUs (AMD EPYC).", "phonopy, phonon dispersion from given force constants (3 atoms): 1 s on 4 vCPUs (AMD EPYC).", "Together these used 4.3 vCPU-hours."]}}